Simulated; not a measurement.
{"fragment": "MoO(NH)(OH)Cl2", "formula": "MoH2NO2Cl2", "face": "β-Mo₂N(001)", "about": "Part of a network of reactions for the thermal atomic layer deposition of Mo2N on itself. The slab was cut from the crystal at rev-vdW-DF2's lattice (a = 4.244, c = 7.987 Å), and is 10.3 Å thick, with its lowest 67% of atoms held and Mo and N outermost. In rev-vdW-DF2 it had the lowest surface energy of 12 endings with the film's own formula, of 8 low-index faces that aren't polar, each in its smallest cell. In rev-vdW-DF2's tests of this slab with Cl, CO and an adatom, a finer k-mesh than the energies' moved an energy of adsorption by up to 0.03 eV (1.3%), a wider cell (where the site was the same) by 0.01 eV (0.4%), and more held layers by 0.01 eV (0.6%), where the percentages are of those energies' mean size. In rev-vdW-DF2 3.5% of the bulk crystal's phonon modes are imaginary, down to 125i cm⁻¹, so it may distort, though this slab didn't. By that functional's static energies this ending would take up more N wherever the film is stable, so a lone fragment here binds to a face that would probably be partly covered. Vibrations are taken on a rigid slab, so by the reduced mass the stretch of a bond to one of its N, other than H's, can be a quarter or more too low. The film is taken to be this form of the crystal, though it may grow in another, or be amorphous.", "method": "Plane-wave PAW DFT. rev-vdW-DF2 made the structures and vibrations, from starts that learned potentials proposed, and r²SCAN+rVV10, optB88-vdW and RPBE are single points on those structures. optB88-vdW is close kin to rev-vdW-DF2, so their agreement shows little, and RPBE has no dispersion, so it binds large fragments too weakly. A star marks what is adsorbed. Each fragment is alone in its cell on a clean face, where a film that grows is crowded and rough. Energies are electronic, with no zero-point energy unless they say so. The slab is Mo72N36, with its lowest 72 atoms held, in a cell of 1.08 nm² by 27.5 Å, with a dipole correction. Its k-mesh is 2×2 shifted for structures and 3×3 shifted for energies, which are extrapolated from a Gaussian smearing of 0.2 eV. Each energy had a search for lower electronic states. rev-vdW-DF2's also tested for a magnet, and the other methods have spin only where it found one. Free molecules and solids were relaxed in rev-vdW-DF2 too, in cells and meshes of their own, and each method has one cutoff for them and the slab. Atoms count as bonded within 1.22 times the sum of their covalent radii plus 0.1 Å, and hollows of different stacking aren't told apart. Wavenumbers are with the slab held still, so by the reduced mass the stretch of a bond to one of its atoms is too low, by up to about half where that atom is much the lighter.", "search": "The learned potential PET-MAD relaxed 112 starts, which were made by docking it at random sites. It then tried 96 changes to the lowest. Another learned potential relaxed 144 more starts. DFT relaxed 4 of the proposed structures.", "known_errors": ["Against 9 binding energies of H, O and small molecules on Ru, Rh and Ir, derived from measurements, the mean absolute error was 0.33 eV (29% of the mean size) in rev-vdW-DF2, 0.49 (43%) in r²SCAN+rVV10, 0.33 (29%) in optB88-vdW and 0.29 (25%) in RPBE. In rev-vdW-DF2, all of them were too strong. RPBE's error is mostly that of NH₃ and two alkanes, which it binds too weakly or not at all. In rev-vdW-DF2, 7 differences between them of over 0.2 eV (0.61 on average) were 25% off, and 100% had the right sign. So rev-vdW-DF2 missed our pass mark (0.2 eV and 25%, with differences under 50% off and 85% right in sign). Trends between faces are barely tested. No measured case had a halogen, a precursor or a large ligand, or was on Mo or a compound.", "In all 26 whole reactions that were checked against tabulated enthalpies (of metal halides, carbonyls and RuO₄), all four methods put the way from the gaseous precursor to the film too far uphill, by a mean 1.6 to 1.9 eV a molecule (47% to 57% of the mean size). Their spread doesn't show this error, and how it's shared among the steps is unknown.", "A random 75 early fragments were searched again, about three times as hard and from another seed. In rev-vdW-DF2 that found a state over 0.1 eV lower (3% of a mean formation energy) in 6 of them, by at most 0.8 eV. The larger ones among them had had about 50 to 65 starts on PET-MAD, where later ones have 112."], "first_starts_that_became_something_else_on_PET-MAD": {"MoO(NH)(OH)Cl* + Cl*": 36, "MoO(NH)(OH)* + 2 Cl*": 17, "MoO(NH)Cl* + OH* + Cl*": 5, "MoO(OH)NCl2* + H*": 2, "others": 3}, "formation_energy_eV": {"reaction": "Mo(solid) + 2 HCl(g) + NH3(g) + 2 H2O(g) → MoO(NH)(OH)Cl2* + 3.5 H2(g)", "rev-vdW-DF2": -5.86, "r²SCAN+rVV10": -6.36, "optB88-vdW": -6.25, "RPBE": -3.86, "range": "2.50 eV, 45% of their mean size (0.50 eV without RPBE)", "signs": "agree"}, "in_rev-vdW-DF2": {"bonded": "Mo to 4 Mo; Cl to 1 Mo; N to 1 Mo; O to 1 Mo (×2)", "bonds_to_the_slab_Å": {"Mo1–Mo(s)": [2.75, 2.8, 2.91, 3.11], "Cl3–Mo(s)": [2.42], "N4–Mo(s)": [1.95], "O6–Mo(s)": [2.07], "O8–Mo(s)": [1.98]}, "own_bonds_Å": {"Mo1–Cl2": 2.38, "Mo1–Cl3": 2.65, "Mo1–N4": 1.94, "N4–H5": 1.02, "Mo1–O6": 2.1, "O6–H7": 0.97, "Mo1–O8": 1.84}, "bader_charge_e": -1.62, "bader_charges_e": {"Mo1": 1.72, "Cl2": -0.54, "Cl3": -0.58, "N4": -1.13, "H5": 0.39, "O6": -1.14, "H7": 0.58, "O8": -0.91}, "work_function_eV": {"clean": 4.15, "with_it": 5.31}, "d_band_centre_of_the_bonded_atoms_when_clean_eV": -0.3, "largest_move_of_a_slab_atom_Å": 0.18, "wavenumbers_cm-1": "68 76 120 132 150 156 179 211 233 270 298 315 345 411 449 522 533 560 658 690 736 829 3400 3669", "poses_and_their_eV_above_it_on_the_structures_mesh": [["Mo to 4 Mo; Cl to 1 Mo; N to 1 Mo; O to 1 Mo (×2)", 0.0], ["Mo to 4 Mo; Cl to 1 Mo; N to 1 Mo; O to 1 Mo (×2)", 0.06], ["Mo to 4 Mo; Cl to 1 Mo; N to 1 Mo; O to 1 Mo (×2)", 0.1], ["Mo to 4 Mo; Cl to 1 Mo (×2); N to 1 Mo; O to 1 Mo", 0.32]], "structure_Å": "Mo1 0.00 0.00 1.80; Cl2 0.03 0.02 4.18; Cl3 -1.93 -1.79 2.13; N4 1.17 -1.55 1.85; H5 1.45 -2.12 2.64; O6 -1.62 1.33 1.89; H7 -2.37 1.13 2.48; O8 1.25 1.35 1.69; Mo(s) -1.70 -1.58 -0.27; Mo(s) 1.26 1.36 -0.29; Mo(s) -1.67 1.32 -0.17; Mo(s) 1.23 -1.56 -0.10"}, "run_times": ["a search for a fragment's poses with the learned potential PET-MAD (116 atoms): 1,591 s on 16 vCPUs (AMD EPYC).", "relaxations with a learned potential, and not DFT (116 atoms): 28 s on one shared H100.", "rev-vdW-DF2 relaxation of a slab, 5 runs (108 to 116 atoms): 56 to 379 s each on 16 vCPUs (AMD EPYC, Intel Xeon).", "rev-vdW-DF2 single point on a slab, with a search for lower electronic states, 3 runs (108 to 116 atoms): 31 to 1,487 s each on 16 vCPUs (AMD EPYC, Intel Xeon).", "r²SCAN+rVV10 single point on a slab, with a search for lower electronic states, 2 runs (108 to 116 atoms): 227 to 412 s each on 16 vCPUs (AMD EPYC).", "optB88-vdW single point on a slab, with a search for lower electronic states, 2 runs (108 to 116 atoms): 75 to 95 s each on 16 vCPUs (AMD EPYC, Intel Xeon).", "RPBE single point on a slab, with a search for lower electronic states, 2 runs (108 to 116 atoms): 72 to 122 s each on 16 vCPUs (AMD EPYC, Intel Xeon).", "rev-vdW-DF2 force constants of an adsorbate by finite differences in the DFT code, 2 runs (116 atoms): 552 to 597 s each on 16 vCPUs (AMD EPYC)."]}